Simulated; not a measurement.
{"formula": "GeSi", "space_group": "F-43m", "property": "a dopant's or impurity's charge states, levels and formation energy", "of": {"defect": "interstitial Li"}, "series": ["Guests between the atoms in GeSi (F-43m)", "Li between the atoms in different crystals"], "results": {"r²SCAN": {"method": {"name": "r²SCAN supercell at one k-point, searched from several starting structures in PBEsol, corrected for its size, and set against HSE06's band edges, with the energies of the states that are stable or nearly so from a larger supercell of 128 atoms at four k-points", "program": "VASP 6.6.1 for the supercells and the alignment of the band edges, and our DFT code for the host's permittivities, gap in HSE06 and competing phases, with our own scripts for the search, the relaxations and the size correction", "known_error": "As it's run here, against 10 measured levels of interstitials (all in Si or Ge), this method was 0.08 eV off on average, or 7% of the gap (18% at worst), where guessing mid-gap is 27% off. Any that it didn't find in the gap (2) count as at its edge. That passed our mark. The tests of the method as it's run here weren't blind: the calculation, and our rules for which values count, were refined after results on those cases had been seen, though nothing was fitted to them. Formation energies were checked only for 8 interstitial 3d metals in Si, and were 0.43 eV (16%) from measured ones on average, and mostly too low.", "formation_energies": "They are VASP's, all lowered by 0.02 eV, which is our DFT code's difference from it on single points at a charge of +1, each with its own elements. That is because VASP's PAW files here are lighter."}, "values": {"host_band_gap_in_HSE06_eV": 1.09, "stable_charges": [1, 0], "transition_levels": [{"charges": "+1/0", "rests_on": "a hydrogen-like model with r²SCAN's band mass", "above_valence_band_eV": 1.07, "below_conduction_band_eV": 0.02, "kind": "shallow donor"}], "formation_energy_with_fermi_level_at_valence_band_top_eV": {"+1": 0.14, "0": 1.21}, "formation_energy_with_fermi_level_in_mid_gap_eV": 0.68, "growth_for_these_energies": {"favours_the_defect": "most", "chemical_potentials_from_elements_at_0_K_eV": {"Li": -0.6}, "in_equilibrium_with": ["the phases into which the crystal would decompose, in its place", "elemental Ge", "solid LiGe from the Materials Project"]}}, "bader_charges": {"method": "Bader's partition of r²SCAN's density in our DFT code, on VASP's structures and spins, in units of e. They are usually much smaller than formal charges.", "by_the_cell's_charge": {"+1": {"guest": 0.86, "nearest_neighbours": [{"element": "Ge", "count": 4, "mean_charge": -0.48, "in_the_perfect_crystal": -0.34}, {"element": "Si", "count": 6, "mean_charge": 0.25, "in_the_perfect_crystal": 0.34}]}}}, "second_code": {"method": "Our DFT code repeated the stable states in r²SCAN as single points on VASP's structures and spins, with its own PAW files and its own energies of the elements. It then searched each for a lower electronic state, with the spin free and the atoms held. The structures, the band edges, any change in a larger supercell and any hydrogen-like estimate are taken from the first calculation, so those aren't checked.", "formation_energy_from_the_elements_in_mid_gap": {"VASP_eV": 0.1, "dft_eV": 0.08}, "search_by_charge": {"+1": "It found no state more than 0.05 eV lower."}}}, "HSE06": {"method": {"name": "HSE06 supercell at one k-point, with the atoms relaxed from where r²SCAN left them after a search in PBEsol, and corrected for its size, with r²SCAN's changes of energy in a larger supercell of 128 atoms at four k-points", "program": "Our DFT code, after the semilocal runs in VASP 6.6.1, with our own scripts for the search, the relaxations and the size correction", "known_error": "As it's run here, against 9 measured levels of interstitials (all in Si or Ge), this method was 0.13 eV off on average, or 12% of the gap (28% at worst), where guessing mid-gap is 26% off. Any that it didn't find in the gap (2) count as at its edge. That missed our pass mark, since it lacked over a fifth of the levels. It gave no value for 1 more. The tests of the method as it's run here weren't blind: the calculation, and our rules for which values count, were refined after results on those cases had been seen, though nothing was fitted to them."}, "values": {"host_band_gap_eV": 1.09, "stable_charges": [1, 0], "transition_levels": [{"charges": "+1/0", "rests_on": "a hydrogen-like model with r²SCAN's band mass", "above_valence_band_eV": 1.07, "below_conduction_band_eV": 0.02, "kind": "shallow donor"}]}}, "DD-RSH-CAM": {"method": {"name": "DD-RSH-CAM supercell at one k-point, with the atoms relaxed from where r²SCAN left them after a search in PBEsol, and corrected for its size, with r²SCAN's changes of energy in a larger supercell of 128 atoms at four k-points", "program": "Our DFT code, after the semilocal runs in VASP 6.6.1, with our own scripts for the search, the relaxations and the size correction", "known_error": "As it's run here, against 9 measured levels of interstitials (all in Si or Ge), this method was 0.23 eV off on average, or 20% of the gap (54% at worst), and mostly too high, where guessing mid-gap is 26% off. Any that it didn't find in the gap (2) count as at its edge. That missed our pass mark, since it lacked over a fifth of the levels. It gave no value for 1 more. The tests of the method as it's run here weren't blind: the calculation, and our rules for which values count, were refined after results on those cases had been seen, though nothing was fitted to them."}, "values": {"host_band_gap_eV": 1.01, "stable_charges": [1, 0], "transition_levels": [{"charges": "+1/0", "rests_on": "a hydrogen-like model with r²SCAN's band mass", "above_valence_band_eV": 0.99, "below_conduction_band_eV": 0.02, "kind": "shallow donor"}]}}}, "agreement": "The functionals r²SCAN, HSE06 and DD-RSH-CAM agree that this defect can turn positive (a donor level), and that it is stable at a charge of +1 and 0. A level counts here however deep it is, and needn't dope the crystal. The one level that can be compared is (+1/0): r²SCAN, HSE06 and DD-RSH-CAM make it shallow by the same hydrogen-like model, and differ by under 1% of the gap. These results aren't independent: the hybrids start from r²SCAN's structures and spins, or from each other's, and try no other charge, and r²SCAN takes HSE06's band edges.", "formation_energy_from_the_elements_in_mid_gap": {"about": "The guest comes from its element at 0 K, and any atom that it replaces returns to its own, so no compound limits their chemical potentials. The Fermi level is in the middle of HSE06's gap, and each method has its own lowest charge there. The elements have r²SCAN's structures and magnetic orders in each method, but for weak moments and moves worth under 0.05 eV, and any change that r²SCAN found in a larger supercell is added in each. Unless it's noted otherwise, the r²SCAN and rev-vdW-DF2 values are VASP's, shifted by our DFT code's difference from it on single points in r²SCAN. The HSE06 value comes from the same code and supercells as its levels, with no dispersion forces. The rev-vdW-DF2 value comes from single points in VASP on r²SCAN's structures and spins, at each charge within 0.5 eV of the lowest in r²SCAN. HSE06's and rev-vdW-DF2's formation energies haven't been checked against measurements.", "r²SCAN": {"program": "VASP, shifted towards our DFT code", "charge": 1, "energy_eV": 0.08}, "HSE06": {"program": "our DFT code", "charge": 1, "energy_eV": 0.11, "by_charge_with_fermi_level_at_valence_band_top_eV": {"+1": -0.43}}, "rev-vdW-DF2": {"program": "VASP, shifted towards our DFT code", "charge": 1, "energy_eV": 0.12}, "agreement": {"on_the_sign": "too near zero to tell", "spread_eV": 0.04, "spread_as_percent_of_the_mean_size": 39}}, "explaining_quantities": {"about": "These are for the first supercell, and the charges that came out stable, except those whose energy is only an estimate. Each functional relaxes from the last one's structure, and stops once it's predicted to gain under 8 meV more (16 in r²SCAN, after its first step), so distances may be a few hundredths of an Å off its own minimum, or still the last one's. One k-point can split bonds that should be equal, by as much as 6% for a soft centre in a narrow gap, and so a splitting of that size doesn't show a real distortion. A guest's move off its site may be false too. Orbitals are Kohn–Sham ones at the supercell's one k-point, which misses the band edges, and count from that functional's own valence-band top with no correction for the cell's charge, so they aren't transition levels. The nearest atoms needn't all be bonded.", "host_band_edges_on_r²SCAN's_structure_with_the_mean_potentials_aligned": {"r²SCAN": {"valence_band_top_eV": 0.0, "conduction_band_bottom_eV": 0.78}, "HSE06": {"valence_band_top_eV": -0.21, "conduction_band_bottom_eV": 0.89}}, "host_static_permittivity_in_r²SCAN_principal_values": [13.0, 13.0, 13.0], "r²SCAN": {"moments_and_shares": "within VASP's atomic spheres", "by_charge": {"+1": {"no_atom_moved_in_this_functional": true, "nearest_atoms_Å": {"Ge": [2.45, 2.48, 2.49, 2.51], "Si": [2.78, 2.78, 2.78, 2.8, 2.81, 2.81]}, "largest_move_of_a_host_atom_Å": 0.09, "the_cell's_moment_μB": 0, "highest_filled_orbital": {"eV": -0.23, "percent_on_the_guest": 0}, "lowest_empty_orbital": {"eV": 1.14, "percent_on_the_guest": 2}}}}, "HSE06": {"moments_and_shares": "Hirshfeld's and Voronoi's, in our DFT code", "by_charge": {"+1": {"no_atom_moved_in_this_functional": true, "nearest_atoms_Å": {"Ge": [2.45, 2.48, 2.49, 2.51], "Si": [2.78, 2.78, 2.78, 2.8, 2.81, 2.81]}, "largest_move_of_a_host_atom_Å": 0.09, "the_cell's_moment_μB": 0, "highest_filled_orbital": {"eV": -0.3, "percent_on_the_guest": 0}, "lowest_empty_orbital": {"eV": 1.49, "percent_on_the_guest": 2}}}}, "DD-RSH-CAM": {"moments_and_shares": "Hirshfeld's and Voronoi's, in our DFT code", "by_charge": {"+1": {"no_atom_moved_in_this_functional": true, "nearest_atoms_Å": {"Ge": [2.45, 2.48, 2.49, 2.51], "Si": [2.78, 2.78, 2.78, 2.8, 2.81, 2.81]}, "largest_move_of_a_host_atom_Å": 0.09, "the_cell's_moment_μB": 0, "highest_filled_orbital": {"eV": -0.28, "percent_on_the_guest": 0}, "lowest_empty_orbital": {"eV": 1.39, "percent_on_the_guest": 2}}}}}, "structure": {"host": {"relaxed_in": "r²SCAN", "relaxed_by": "our DFT code", "cell": {"a": 5.547}, "sites": [["Ge", "4a", 0, 0, 0], ["Si", "4c", 0.25, 0.25, 0.25]], "starting_structure": "a calculated one from the Materials Project"}, "defect_in_r²SCAN": {"supercell_vectors_Å": [[-8.32, 0.0, 8.32], [0.0, 8.32, 8.32], [-8.32, 8.32, 0.0]], "the_16_nearest_atoms_from_the_guest_by_charge_Å": {"+1": [["Ge", -1.42, -1.41, 1.41], ["Ge", 1.43, -1.41, -1.45], ["Ge", 1.44, 1.45, 1.41], ["Ge", -1.43, 1.46, -1.46], ["Si", 0.01, 0.02, 2.78], ["Si", 0.01, -2.78, -0.02], ["Si", -2.78, 0.02, -0.02], ["Si", 2.8, 0.02, -0.02], ["Si", 0.0, 2.81, -0.02], ["Si", 0.0, 0.02, -2.81], ["Ge", 1.4, -1.38, 4.15], ["Ge", -1.39, 1.41, 4.14], ["Ge", 1.4, -4.15, 1.38], ["Ge", -4.15, 1.41, 1.37], ["Ge", -1.39, -4.15, -1.42], ["Ge", 4.17, -1.38, 1.37]]}}}, "notes": {"on all the methods": ["Charges from +1 to −1 were calculated, in a supercell of 54 atoms whose images lie 11.8 Å apart. There, at one mean-value k-point, away from Γ, VASP relaxed twelve defect structures with PBEsol, and then, with r²SCAN, the best at each charge that the defect held. A relaxation stops, often at its first step in the second functional, once it is predicted to gain under 4 meV more in the first or 8 meV in the second (16 after its first step), and that gain is counted. One that runs out of steps may have up to 50 meV left. The size correction (after Kumagai and Oba) uses a static permittivity of 13.0. Of the structures in PBEsol, 4 began from random places, at a charge of +1. Where PBEsol left other forms near the best there, the lowest few were relaxed in r²SCAN too. That stage found no clearly lower state that is counted.", "At a charge of +1, it has 4 Ge at 2.45 to 2.51 Å and 6 Si at 2.78 to 2.81 Å.", "Only its likeliest places and some random ones were calculated, so a lower one may have been missed.", "A guest that takes a host atom's site, and leaves that atom between the others, can count as this defect too, but the search often misses such forms. The values aren't compared with those of the two as separate defects, which may cost less.", "Only the nearest neighbours are listed, so longer bonds may be left out.", "Every value leaves out spin–orbit coupling, which in r²SCAN narrows the host's gap by 0.06 eV (7%).", "The host was relaxed with its symmetry kept. On a coarser k-mesh that both codes took, VASP's gap with the supercell's PAW files differs from our DFT code's in HSE06 by +0.009 eV (+0.9%), and in DD-RSH-CAM by +0.058 eV (+5.8%). The conduction-band bottom is set by our DFT code's gap, so depths below it from VASP's cells would change by as much against VASP's own.", "DD-RSH-CAM's share of exact exchange comes from the electronic permittivity in r²SCAN, and wasn't made self-consistent. Fitted to the screening in the random-phase approximation on r²SCAN's bands, its inverse range is 1.22 Å⁻¹.", "The search can still miss a lower structure. In 91 settled defects of a random sample, twelve further random starting structures at each charge that they held lowered the least energy at some Fermi level by over 0.1 eV in 11, in r²SCAN's first supercell. The median of those falls was 0.4 eV (17% of the gap), and the largest 1.9 eV. Counting unstable charges too, 27 of 424 states fell by over 0.1 eV. This record's values include no such further random structures.", "To scale any error here, 0.1 eV is 9.1% of this crystal's gap in HSE06. The tests and other runs of ours that the methods' notes cite mostly used earlier builds of the programs."], "on r²SCAN": ["Aligned by the mean electrostatic potential, HSE06's valence-band top lies 0.21 eV below r²SCAN's, and its conduction-band bottom 0.11 eV above r²SCAN's, whose gap is 0.78 eV with the supercell's settings. Unless it is said below, a deep level stays put while those edges move, so its depth changes by that edge's shift.", "With r²SCAN, VASP also relaxed the states that are stable or nearly so in a larger supercell, of 128 atoms whose images lie 15.7 Å apart, and corrected them likewise. That changed their energies by 0.00 eV at +1. In that cell they and the perfect crystal were last relaxed with four k-points in place of one, which by itself changed their energies by up to 0.01 eV. The results include those changes, while the structures are the first cell's. Any other charge takes the change of the nearest one that was repeated. Counting from the valence-band top, the first cell alone gave (+1/0) shallow, about 0.022 eV from the conduction-band bottom by a hydrogen-like model.", "The level (+1/0) is shallow: no deeper state of its electron was found by a search that began in PBEsol, and a hydrogen-like model with a calculated band mass of 0.28 free-electron masses binds it by roughly 0.022 eV.", "These energies put the crystal 14 meV per atom above its competing phases of other formulas, which is within the functional's error, so it is taken as level with them, which narrows the chemical potentials' range or fixes them. From its element at 0 K, whatever else that would form, it costs 0.61 eV less.", "The chemical potentials rest on energies at 0 K in r²SCAN, by our DFT code, of the elements, the host and any competing phases, each relaxed within its symmetry and searched for lower magnetic states in small cells. Those phases were picked from lists of known and predicted crystals by earlier calculations and learned potentials' estimates, so one may have been missed. Unmeasured cells that seem to be only the host with a little of the guest weren't counted."], "on HSE06": ["Our DFT code then relaxed the perfect cell and two of the defect's structures in HSE06, on the same lattice. The perfect cell's atoms hardly moved. The valence-band top is the perfect cell's highest level, moved by HSE06's step from its k-point to the true top, and the gap of 1.1 eV is HSE06's by our DFT code.", "At each structure's end our DFT code searched for a lower electronic state, with the net spin free. The atoms were held in that search, so it can miss a state that is lower only once they have moved. For the states that count it found none more than 0.03 eV lower.", "With r²SCAN, VASP also relaxed the states that are stable or nearly so in a larger supercell, of 128 atoms whose images lie 15.7 Å apart, and corrected them likewise. That changed their energies by 0.00 eV at +1. In that cell they and the perfect crystal were last relaxed with four k-points in place of one, which by itself changed their energies by up to 0.01 eV. HSE06 wasn't run in that cell, and its energies at those charges are given the same changes. Any other charge takes the change of the nearest one that was repeated.", "As the Fermi level rises through the gap, the defect's charge goes from +1 to 0. (+1/0) is shallow: no deeper state of its electron was found, and a hydrogen-like model with a calculated band mass of 0.28 free-electron masses binds it by roughly 0.022 eV. No negative state was found to be stable in the gap.", "Counting from the valence-band top, the study from r²SCAN's energies, in the same gap, has (+1/0) shallow, about 0.022 eV from the conduction-band bottom by a hydrogen-like model.", "In HSE06 some of the charge is in a band at a charge of 0, so that state is left out.", "The defect's own relaxation in HSE06 gained 0.00 eV at +1.", "These further numbers aren't settled. A state at a charge of 0 isn't counted, since some of the charge is in a band. If it is counted, then by HSE06's own states, at +1 and 0, (+1/0) lies 0.14 eV inside the conduction band. The energy of so spread an electron depends on the cell. At its one k-point, the perfect crystal's lowest empty level lies 0.46 eV above the conduction-band bottom, and the electron gains up to 0.11 eV by exchange with itself.", "A shallow level's depth isn't the hybrid's own, since the model takes the mass and permittivity that the study in r²SCAN used."], "on DD-RSH-CAM": ["Our DFT code then relaxed the perfect cell and two of the defect's structures in DD-RSH-CAM, on the same lattice. The perfect cell's atoms hardly moved. The valence-band top is the perfect cell's highest level, moved by DD-RSH-CAM's step from its k-point to the true top, and the gap of 1.0 eV is DD-RSH-CAM's by our DFT code. DD-RSH-CAM's share of exact exchange falls from 100% at short range to 8% at long range, which is the inverse of the crystal's electronic permittivity, and is half way between at 0.4 Å.", "At each structure's end our DFT code searched for a lower electronic state, with the net spin free. The atoms were held in that search, so it can miss a state that is lower only once they have moved. For the states that count it found none more than 0.03 eV lower.", "With r²SCAN, VASP also relaxed the states that are stable or nearly so in a larger supercell, of 128 atoms whose images lie 15.7 Å apart, and corrected them likewise. That changed their energies by 0.00 eV at +1. In that cell they and the perfect crystal were last relaxed with four k-points in place of one, which by itself changed their energies by up to 0.01 eV. DD-RSH-CAM wasn't run in that cell, and its energies at those charges are given the same changes. Any other charge takes the change of the nearest one that was repeated.", "As the Fermi level rises through the gap, the defect's charge goes from +1 to 0. (+1/0) is shallow: no deeper state of its electron was found, and a hydrogen-like model with a calculated band mass of 0.28 free-electron masses binds it by roughly 0.022 eV. No negative state was found to be stable in the gap.", "Counting from the valence-band top, the study from r²SCAN's energies, in HSE06's gap of 1.1 eV, has (+1/0) shallow, about 0.022 eV from the conduction-band bottom by a hydrogen-like model.", "In DD-RSH-CAM some of the charge is in a band at a charge of 0, so that state is left out.", "The defect's own relaxation in DD-RSH-CAM gained 0.00 eV at +1.", "These further numbers aren't settled. A state at a charge of 0 isn't counted, since some of the charge is in a band. If it is counted, then by DD-RSH-CAM's own states, at +1 and 0, (+1/0) lies 0.10 eV inside the conduction band. The energy of so spread an electron depends on the cell. At its one k-point, the perfect crystal's lowest empty level lies 0.44 eV above the conduction-band bottom, and the electron gains up to 0.14 eV by exchange with itself.", "A shallow level's depth isn't the hybrid's own, since the model takes the mass and permittivity that the study in r²SCAN used."]}, "run_times": ["HSE06 single point, with a search for lower states, in our DFT code (54 atoms): 113 s on 8 vCPUs (AMD EPYC).", "HSE06 relaxation, with a search for lower states, in our DFT code (54 atoms): 66 s on 8 vCPUs (AMD EPYC).", "HSE06 band edges of the host in our DFT code (2 atoms): 5 s on 16 vCPUs (AMD EPYC).", "HSE06 relaxation, with a search for lower states, in our DFT code, 2 runs (55 atoms): 14 to 15 s each on one H200.", "DD-RSH-CAM single point, with a search for lower states, in our DFT code (54 atoms): 104 s on 8 vCPUs (AMD EPYC).", "DD-RSH-CAM relaxation, with a search for lower states, in our DFT code (54 atoms): 64 s on 8 vCPUs (AMD EPYC).", "DD-RSH-CAM band edges of the host in our DFT code (2 atoms): 7 s on 16 vCPUs (AMD EPYC).", "DD-RSH-CAM relaxation, with a search for lower states, in our DFT code (55 atoms): 24 s on one H200.", "DD-RSH-CAM relaxation, with a search for lower states, in our DFT code (55 atoms): 19 s on one H100.", "HSE06 single point of a reference in our DFT code (1 atoms): 7 s on 8 vCPUs (AMD EPYC).", "r²SCAN single point, with a search for lower states, in our DFT code, 2 runs (54 to 55 atoms): 35 to 43 s each on 8 vCPUs (AMD EPYC, Intel Xeon).", "r²SCAN single point of a reference in our DFT code (1 atoms): 4 s on 8 vCPUs (AMD EPYC)."]}